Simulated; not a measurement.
{"formula": "CsBaMnS4", "space_group": "P2_1/m", "property": "effective masses", "method": {"name": "r²SCAN+rVV10 without spin–orbit coupling or phonons, as the bare bands' conductivity masses, averaged over each edge's carriers at 300 K", "program": "The DFT code and BoltzTraP2 26.3.1", "known_error": "We have no test on magnets, whose masses depend strongly on the functional."}, "notes": ["A carrier's mass is the harmonic mean over directions.", "The distance to the next band is the least at one k-point, among the states within 0.1 eV of the edge.", "A density-of-states mass is that of one band with both spins which would hold as many carriers.", "The moments are held in their order, which a real crystal may have lost at 300 K. Another order, even of nearly the same energy, can halve or double a heavy mass.", "Coordinates of k are in the reciprocal axes of the conventional cell.", "The remaining notes are on the crystal's structure and ground state.", "Without a U, the gap in r²SCAN+rVV10 of a compound with moments on an open d shell can be several times too narrow.", "r²SCAN+rVV10 can choose the wrong magnetic order, or give one to a crystal that really has none."], "caution": "Some of these results are doubtful; see the notes after them.", "values": {"electron_mass_mₑ": 1.4, "electron_masses_by_direction_mₑ": {"at 8° from a": 0.94, "along b": 1.0, "at 8° from the normal to the ab plane": 6.9}, "electron_density_of_states_mass_mₑ": 1.1, "effective_density_of_conduction_states_at_300_K_per_cm3": 2.9e+19, "conduction_bottom_at": "zone-boundary point k = (0.5, 0, −0.5)", "distance_to_the_next_conduction_band_of_its_spin_eV": 0.2, "distance_to_the_conduction_bottom_of_the_other_spin_eV": 0.86, "hole_mass_mₑ": 1.7, "hole_masses_by_direction_mₑ": {"at 7° from a": 1.1, "along b": 1.8, "at 7° from the normal to the ab plane": 3.8}, "hole_density_of_states_mass_mₑ": 1.7, "effective_density_of_valence_states_at_300_K_per_cm3": 5.5e+19, "valence_top_at": "near k = (0.5, 0.43, −0.5)", "distance_to_the_next_valence_band_of_its_spin_eV": 0.0, "distance_to_the_valence_top_of_the_other_spin_eV": 0.22}, "structure": {"cell": {"a": 6.478, "b": 6.774, "c": 9.806, "beta": 110.52}, "sites": [["Cs", "2e", 0.1522, 0.25, 0.4051], ["Ba", "2e", 0.2803, 0.25, 0.9749], ["Mn", "2e", 0.6582, 0.25, 0.7886], ["S", "2e", 0.8184, 0.25, 0.02], ["S", "2e", 0.881, 0.25, 0.6789], ["S", "4f", 0.4544, 0.0016, 0.739]], "relaxed_in": "r²SCAN+rVV10", "starting_structure": "a calculated one from the Alexandria database"}, "ground_state": {"method": "r²SCAN+rVV10", "program": "dft", "energy_above_hull_meV_per_atom": 61, "magnetic_order": "ferromagnetic"}, "notes_on_the_results": {"notes": ["HSE06 puts the valence top at zone-boundary point k = (0.5, 0, −0.5), so the holes' masses may differ from these.", "The gap of these bands, 0.71 eV, is well under HSE06's, 1.30, but HSE06 can overstate the gaps of such compounds, so either may be the nearer."]}, "run_times": {"this_property": ["r²SCAN+rVV10 single point with band energies, 7 runs (14 atoms, 96 k-points, spin-polarised): from 9 s (bands at 1 k-point) to 86 s (bands at 252 k-points) on 16 vCPUs, summing to 4.5 min.", "BoltzTraP2, band interpolation and Boltzmann transport (14 atoms, 11 bands, 627 irreducible k-points): 26 s on 4 vCPUs (Intel Xeon).", "Together these used 74 vCPU-minutes."]}}